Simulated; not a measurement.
{"formula": "NaAsTeO6", "space_group": "P-31c", "property": "electric field gradients and quadrupole couplings", "method": {"name": "r²SCAN", "program": "dft", "known_error": "In our tests on 74 crystals, 83 quadrupole couplings of various elements lay typically 10% from the measured ones, and within 25% four times in five, though small ones can be far off."}, "notes": ["The gradients are for atoms at rest. Vzz is the tensor's principal value of largest size. A coupling is the size of eQVzz/h, for the isotope's tabulated quadrupole moment Q (Stone, IAEA, INDC(NDS)-0833, 2021).", "Spin–orbit coupling is left out, which can move the gradients at and beside Te. In our tests it moved some heavy elements' by next to nothing, and Bi's in Bi₂Se₃ by over half.", "The remaining notes are on the crystal's structure and ground state.", "The gap in r²SCAN is typically 20 to 30% too narrow, by our tests."], "caution": "Some of these results are doubtful; see the notes after them.", "structure": {"cell": {"a": 4.995, "c": 10.331}, "sites": [["Na", "2b", 0, 0, 0], ["As", "2c", "1/3", "2/3", 0.25], ["Te", "2d", "2/3", "1/3", 0.25], ["O", "12i", 0.0134, 0.3827, 0.148]], "relaxed_in": "r²SCAN", "starting_structure": "a calculated one from the Alexandria database"}, "values": {"sites": {"Na": {"Vzz_1e21_V_per_m2": -0.46, "asymmetry": 0.0, "isotope": "23Na", "quadrupole_coupling_size_MHz": 1.17, "highest_NQR_line_MHz": 0.585}, "As": {"Vzz_1e21_V_per_m2": 1.52, "asymmetry": 0.0, "Vzz_axis": "along c", "isotope": "75As", "quadrupole_coupling_size_MHz": 11.5, "highest_NQR_line_MHz": 5.73}, "Te": {"Vzz_1e21_V_per_m2": 4.93, "asymmetry": 0.0}, "O": {"Vzz_1e21_V_per_m2": -11.8, "asymmetry": 0.97, "isotope": "17O", "quadrupole_coupling_size_MHz": 7.34, "highest_NQR_line_MHz": 1.95}}}, "ground_state": {"method": "r²SCAN", "program": "dft", "energy_above_hull_meV_per_atom": 0, "magnetic_order": "none"}, "notes_on_the_results": {"notes": ["By Löwdin's projections, As's p orbital along the axis of Vzz holds 0.65 electrons, and the two across it 0.67 each on average. These counts move charge from anions to cations, so they compare only between sites with like neighbours, and to about 0.03 electron. In our tests an imbalance of under 0.2 electron followed the gradient poorly.", "Where the asymmetry is near 1, Vzz's sign and axis say little."]}, "run_times": {"this_property": ["r²SCAN single point with electric field gradients (18 atoms, 256 k-points): 21 s on 4 vCPUs (Intel Xeon).", "r²SCAN single point (18 atoms, 256 k-points): 32 s on 4 vCPUs (Intel Xeon).", "Together these used 3.5 vCPU-minutes."]}}